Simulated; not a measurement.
{"formula": "NiAl2S4", "space_group": "Imma", "property": "band gap and magnetic moments under pressure", "method": {"name": "r²SCAN, from cells of slightly less and more volume with the shape and atoms relaxed, at 0 K", "program": "dft", "known_error": "In our tests of r²SCAN on nine mostly stiff crystals without moments, the gap's dE/d ln V was on average 1.0 eV from the measured one and its dE/dP 7 meV per GPa, though a soft crystal's error per GPa can be many times that, and those tests say nothing of a magnet's slopes."}, "notes": ["The remaining notes are on the crystal's structure and ground state.", "r²SCAN can choose the wrong magnetic order, or give one to a crystal that really has none."], "caution": "The crystal's structure or ground state is in some doubt; see the notes after the results.", "values": {"gap_slope_with_pressure_meV_per_GPa": -27.9, "gap_slope_with_log_volume_eV": 2.55, "least_direct_gap_slope_with_log_volume_eV": 2.55, "log_moment_slope_with_log_volume": 0.28, "hydrostatic_bulk_modulus_GPa": 91.5}, "structure": {"cell": {"a": 6.957, "b": 7.23, "c": 9.727}, "sites": [["Ni", "4e", 0, 0.25, 0.6376], ["Al", "4a", 0, 0, 0], ["Al", "4c", 0.25, 0.25, 0.25], ["S", "8h", 0, 0.0236, 0.2467], ["S", "8i", 0.2345, 0.25, 0.0027]], "relaxed_in": "r²SCAN", "starting_structure": "a guess, made by putting other elements into another crystal's structure, and relaxing or resizing it with learned potentials"}, "ground_state": {"method": "r²SCAN", "program": "dft", "energy_above_hull_meV_per_atom": 28, "band_gap_eV": 0.34, "magnetic_order": "antiferromagnetic", "kind_of_order_is_decided_in_this_method": false}, "notes_on_the_results": {"notes": ["With 1% less and more volume (steps of 0.01 in ln V), and the shape and atoms relaxed, in the same magnetic order, the pressure changes by +0.93 and −0.90 GPa, which is a bulk modulus of 91.5 GPa. Each 1% of volume changes a by 0.32%, b by 0.24% and c by 0.43%.", "The r²SCAN gap changes by −26 meV when squeezed and by +25 meV when stretched, so dE/d ln V is 2.55 eV and dE/dP is −27.9 meV per GPa.", "The gap stays direct, so the least direct gap has nearly the same slope.", "The integral of the spin density's size, which is 0.27 μB per atom, changes by −0.28% when squeezed and by +0.27% when stretched, so d ln m/d ln V is 0.28.", "The remaining notes are on the crystal's structure and ground state.", "The crystal's relaxation began in space group Fd-3m with 14 atoms in the primitive cell, and didn't keep that symmetry.", "The magnetic order is undecided, since the states that were compared may fill their orbitals differently.", "Without a U, the gap in r²SCAN of a compound with moments on an open d shell can be several times too narrow."]}, "run_times": {"this_property": ["r²SCAN relaxation in a fixed cell, 6 runs (28 atoms, 90 k-points, spin-polarised): from 23 s (1 step) to 41 s (4 steps) on 16 vCPUs (AMD EPYC), summing to 3.2 min.", "r²SCAN single point with band energies, 3 runs (28 atoms, 90 k-points, bands at 34 k-points, spin-polarised): 23 to 42 s each on 16 vCPUs, summing to 98 s.", "Together these used 77 vCPU-minutes."]}}